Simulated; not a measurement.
{"reaction": "La(NMe2)3 → La(NMe2)2 + NMe2", "what": "Loss of NMe2 from tris(dimethylamido)lanthanum as a radical, in the gas", "ligands": {"NMe2": "dimethylamido"}, "about": "Each species is calculated as one uncharged molecule in vacuum, in its lowest form found, whatever its form in a real solid, liquid or vapour. Molecules are chosen to fill series, and some have never been made.", "series": ["Loss of NMe2 from M(NMe2)3 as a radical, in the gas", "Loss of X from LaX3 as a radical, in the gas", "Loss of NMe2 from La(NMe2)Z2 as a radical, in the gas"], "method": {"program": "The DFT code, in Gaussian basis sets, with all electrons and scalar relativity (X2C).", "structures": "Shapes, conformers and spins were searched with the learned potential OrbMol-v2. The lowest few of each spin were then relaxed in PBE0-D3(BJ), which also gave the harmonic vibrations. That used x2c-TZVPPall on C and H, and the energies' basis on other atoms.", "energies": "Single points on those structures, each with a search for lower electronic states, in x2c-TZVPPall (quadruple zeta from K on) with added diffuse functions, and with no counterpoise correction. Open shells are unrestricted, and so is a singlet where that lowers it. Each species has the spin that is lowest in ωB97M-V, which is the main method. ωB97M(2) is a double hybrid. Its second-order term can fail badly for a partly filled d shell, above all in the first row.", "CCSD(T)": "On restricted Hartree–Fock orbitals, in x2c-TZVPPall, plus MP2's change on going to x2c-QZVPPall with added diffuse functions. Hf to Hg instead have cc-pwCVTZ-PP and cc-pwCVQZ-PP, with core potentials. The valence is correlated, with any shells just under it, and the rest is frozen. It isn't extrapolated to a complete basis.", "thermal_terms": "An ideal gas at 1 bar, of rigid rotors with PBE0-D3(BJ)'s unscaled harmonic vibrations. The entropy of modes under about 100 cm⁻¹ is damped by Grimme's formula. Only one conformer counts, so entropies and free energies of floppy molecules are rough. All the methods share these terms, and the spin–orbit shift.", "charges_and_bond_orders": "Intrinsic charges and spin populations come from the DFT code's own form of intrinsic atomic orbitals, and bond orders are Wiberg–Mayer indices in similar orbitals.", "spin_orbit_coupling": "Its shift is that of self-consistent two-component PBE0, in a triple-zeta basis with spin–orbit core potentials on heavy atoms. A light degenerate radical has its first-order lowering instead, and a free F, Cl or Br atom has its hydride's shift plus that lowering (an atom's from the DFT code's built-in PBE atom)."}, "check_against_measurements": "This reaction counts as unchecked, as the check had too few cases like it. On 30 measured transition metals' bond enthalpies (nearly all to F, Cl or methyl, and none of them to Zr or Hf), ωB97M-V is off by a mean of 18 kJ/mol (4.8%), and passes the marks that were set beforehand.", "check_of_the_search": "Of 139 random reactions that were searched again, with 2.5 times the effort and other random starts, 0 of 263 species and 2 of 32 saddles came out over 4 kJ/mol lower. The largest fall in a barrier was 41 kJ/mol (13%). The reaction enthalpies moved by a mean of 0.1 kJ/mol (0.04%). That leaves out 1 whose repeat hadn't ended.", "products_less_reactants": {"enthalpy_at_298_K_kJ_per_mol": {"ωB97M-V": 336.9, "PBE0-D3(BJ)": 318.7, "r²SCAN-D4": 308.7, "ωB97M(2)": 326.5, "CCSD(T)": 330.6}, "agreement": "The 5 values agree on its sign. They span 28 kJ/mol, or 8% of ωB97M-V's.", "its_parts_kJ_per_mol": {"ωB97M-V electronic energy": 343.8, "spin–orbit shift": 0.1, "PBE0-D3(BJ) zero-point energy": -7.5, "heating to 298 K": 0.4}, "PBE0-D3(BJ)_entropy_at_298_K_J_per_mol_K": 185, "ωB97M-V_Gibbs_energy_at_1_bar_kJ_per_mol": {"298 K": 282, "500 K": 243, "700 K": 204}, "D3(BJ)_dispersion's_part_of_PBE0's_value_kJ_per_mol": 13.3}, "the_broken_bond_in_PBE0-D3(BJ)": {"ligand": "NMe2", "distances_Å": {"La–N": 2.275}, "bond_order": 0.96, "relaxed_force_constant_N_per_m": 180, "ligand's_intrinsic_charge_e": -0.37, "ligand's_Bader_charge_e": -0.67, "electronic_energy_to_part_the_unrelaxed_fragments_kJ_per_mol": 336, "their_relaxation_afterwards_kJ_per_mol": {"the rest": -10, "the ligand": -2}}, "ceilings_on_the_rate": {"method": "A rough ceiling, as no path was searched: the equilibrium constant, times the rate at which the two products would rejoin if every collision of hard spheres 5 Å across did so, and at most kT/h. A barrier to rejoining, a change of spin or the need to line up makes the real rate lower, perhaps by powers of ten. It's the forward rate alone, in the high-pressure limit, so a small molecule at a reactor's pressure can be far slower, and a surface far faster. The rates aren't checked against measurements, and an error of 10 kJ/mol changes one 8-fold at 300 °C. The methods share their entropies, whose error can be tenfold too, and isn't in the spread.", "200 °C": {"log10_of_the_rate_per_s": {"ωB97M-V": -17.6, "PBE0-D3(BJ)": -15.6, "r²SCAN-D4": -14.5, "ωB97M(2)": -16.4, "CCSD(T)": -16.9}, "spread_across_methods_in_powers_of_ten": 3.1, "in_ωB97M-V": {"set_by": "the products' parting", "ΔH_kJ_per_mol": 335, "log10_of_the_prefactor_of_exp(−ΔH/RT)_per_s": 19.4}}, "300 °C": {"log10_of_the_rate_per_s": {"ωB97M-V": -11.1, "PBE0-D3(BJ)": -9.4, "r²SCAN-D4": -8.5, "ωB97M(2)": -10.1, "CCSD(T)": -10.5}, "spread_across_methods_in_powers_of_ten": 2.6, "in_ωB97M-V": {"set_by": "the products' parting", "ΔH_kJ_per_mol": 334, "log10_of_the_prefactor_of_exp(−ΔH/RT)_per_s": 19.3}}, "400 °C": {"log10_of_the_rate_per_s": {"ωB97M-V": -6.5, "PBE0-D3(BJ)": -5.1, "r²SCAN-D4": -4.3, "ωB97M(2)": -5.7, "CCSD(T)": -6.0}, "spread_across_methods_in_powers_of_ten": 2.2, "in_ωB97M-V": {"set_by": "the products' parting", "ΔH_kJ_per_mol": 332, "log10_of_the_prefactor_of_exp(−ΔH/RT)_per_s": 19.3}}}, "species": [{"species": "La(NMe2)3", "name": "tris(dimethylamido)lanthanum", "formula": "C6H18LaN3", "spin": "singlet", "starts_relaxed": {"by the learned potential": 32, "by DFT, until clearly higher": 1}, "in_PBE0-D3(BJ)": {"bonds_to_the_centre": [{"ligand": "NMe2", "count": 3, "distances_Å": {"La–N": 2.275}, "bond_order": 0.96, "relaxed_force_constant_N_per_m": 180, "ligand's_intrinsic_charge_e": -0.37}], "angles_degrees": {"N–La–N": [120]}, "centre's_charge_e": {"intrinsic": 1.1, "Bader": 1.99}, "dipole_moment_D": 0.38, "highest_filled_level_eV": -5.25, "orbital_gap_eV": 4.17, "zero_point_energy_kJ_per_mol": 631.4, "entropy_at_298_K_J_per_mol_K": 539, "strongest_harmonic_infrared_bands_[cm⁻¹,km/mol]": [[962, 436], [1216, 183], [2938, 1014], [2961, 390], [3026, 212]], "atoms_Å": "La 0.000 0.000 0.000; C -1.720 2.699 -0.006; N -1.721 1.378 0.560; C -2.862 1.179 1.409; H -1.675 3.493 0.757; H -2.613 2.901 -0.620; H -0.850 2.845 -0.663; H -2.856 0.175 1.847; H -3.817 1.290 0.869; H -2.893 1.894 2.247; C 1.070 -3.141 0.742; N 0.052 -2.129 0.800; C -1.113 -2.602 1.497; H 1.959 -2.774 0.220; H 0.734 -4.048 0.212; H 1.397 -3.467 1.743; H -0.902 -2.887 2.541; H -1.892 -1.828 1.533; H -1.569 -3.483 1.016; C 2.811 -0.111 -1.528; N 1.773 0.816 -1.170; C 2.072 2.139 -1.643; H 3.790 0.153 -1.096; H 2.574 -1.124 -1.174; H 2.958 -0.187 -2.618; H 3.017 2.529 -1.230; H 1.285 2.845 -1.360; H 2.169 2.184 -2.740"}}, {"species": "La(NMe2)2", "name": "bis(dimethylamido)lanthanum", "formula": "C4H12LaN2", "spin": "doublet", "⟨S²⟩_in_ωB97M-V": 0.75, "starts_relaxed": {"by the learned potential": 32, "by DFT, until clearly higher": 1}, "in_PBE0-D3(BJ)": {"bonds_to_the_centre": [{"ligand": "NMe2", "count": 2, "distances_Å": {"La–N": 2.209}, "bond_order": 1.1, "relaxed_force_constant_N_per_m": 216, "ligand's_intrinsic_charge_e": -0.28}], "angles_degrees": {"N–La–N": [117]}, "centre's_charge_e": {"intrinsic": 0.56, "Bader": 1.28}, "centre's_intrinsic_spin_population": 1.01, "dipole_moment_D": 0.51, "highest_filled_level_eV": -3.3, "orbital_gap_eV": 1.96, "zero_point_energy_kJ_per_mol": 421.2, "entropy_at_298_K_J_per_mol_K": 444, "strongest_harmonic_infrared_bands_[cm⁻¹,km/mol]": [[956, 195], [2947, 126], [2959, 332], [2993, 92], [3004, 219]], "atoms_Å": "La 0.000 0.000 0.000; C 1.773 2.218 -1.268; N 1.437 0.832 -1.458; C 2.114 0.247 -2.582; H 1.500 2.841 -2.133; H 1.238 2.637 -0.400; H 2.845 2.371 -1.076; H 1.835 -0.805 -2.696; H 3.209 0.285 -2.472; H 1.866 0.755 -3.526; C -1.500 -2.623 0.736; N -0.561 -2.124 -0.233; C -0.161 -3.124 -1.183; H -1.090 -3.452 1.334; H -2.433 -2.980 0.276; H -1.785 -1.835 1.450; H -1.015 -3.518 -1.756; H 0.550 -2.709 -1.904; H 0.328 -3.984 -0.700"}}, {"species": "NMe2", "name": "dimethylaminyl radical", "formula": "C2H6N", "smiles": "C[N]C", "spin": "doublet", "⟨S²⟩_in_ωB97M-V": 0.754}], "run_times": ["search over shapes, conformers and spins, with the learned potential OrbMol-v2, 3 runs (9 to 28 atoms): 11 to 214 s each on 4 vCPUs (AMD EPYC).", "PBE0-D3(BJ) relaxations and vibrations, in the DFT code (28 atoms): 346 s on 16 vCPUs (AMD EPYC).", "single points in four functionals, with PBE0's charges and bond orders, in the DFT code (28 atoms): 206 s on 16 vCPUs (AMD EPYC).", "PBE0-D3(BJ) relaxations and vibrations, in the DFT code (19 atoms): 623 s on 8 vCPUs (AMD EPYC).", "single points in four functionals, with PBE0's charges and bond orders, in the DFT code (19 atoms): 589 s on 8 vCPUs (AMD EPYC).", "PBE0-D3(BJ) relaxations and vibrations, in the DFT code (9 atoms): 16 s on 4 vCPUs (AMD EPYC).", "single points in four functionals, with PBE0's charges and bond orders, in the DFT code (9 atoms): 31 s on 4 vCPUs (AMD EPYC).", "PBE0 single points without and with spin–orbit coupling, in the DFT code, 2 runs (19 to 28 atoms): 27 to 129 s each on 8 vCPUs (AMD EPYC).", "CCSD(T) in a triple-zeta basis, and MP2 in a quadruple-zeta one, in the DFT code (28 atoms): 57 s on one H200.", "CCSD(T) in a triple-zeta basis, and MP2 in a quadruple-zeta one, in the DFT code, in which at least one calculation stopped for want of memory (19 atoms): 288 s on 32 vCPUs (AMD EPYC).", "CCSD(T) in a triple-zeta basis, and MP2 in a quadruple-zeta one, in the DFT code (19 atoms): 1,901 s on 60 vCPUs (Intel Xeon).", "PBE0 single points without and with spin–orbit coupling, in the DFT code (9 atoms): 23 s on 4 vCPUs (AMD EPYC).", "CCSD(T) in a triple-zeta basis, and MP2 in a quadruple-zeta one, in the DFT code (9 atoms): 28 s on 8 vCPUs (AMD EPYC).", "PBE0-D3(BJ) single points of the two unrelaxed fragments, in the DFT code (19 atoms): 29 s on 8 vCPUs (AMD EPYC)."]}